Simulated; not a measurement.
{"property": "hyperfine couplings of a paramagnetic defect, as ESR and ENDOR would see them", "host": "monoclinic ZrO₂", "formula": "ZrO2", "defect": "Nb on a site of Zr next to Sr on a site of Zr", "symbol": "Nb_Zr–Sr_Zr", "charge": 0, "spin_S": "1/2", "method": "Every coupling is calculated by DFT, and not measured, in the plane-wave PAW program VASP 6.6.1 (a patched build), with the tensors as in Szász, Hornos, Marsman and Gali (Phys. Rev. B 88, 075202). Each is under its method's name: the screened hybrid HSE06; DD-PBE0, an unscreened hybrid with a share of 1/ε∞ = 0.206 of exact exchange (with ε∞ from r²SCAN in our DFT code); the meta-GGA r²SCAN; or the GGA PBEsol. With less exact exchange a trapped carrier tends to spread further. The cell has 144 sites, on r²SCAN's lattice from our DFT code, with the Γ point alone, a cutoff of 400 eV and the PAW files Nb_sv, O, Sr_sv_GW and Zr_sv_GW. The starting structure and the spin came from an earlier search over sites, shapes and spins, in r²SCAN and HSE06 in our DFT code. HSE06 relaxed it at that spin, aiming at forces under 0.05 eV/Å. Each method was then made self-consistent at that one structure and spin, from HSE06's orbitals. The contact term includes VASP's perturbative term for the core's polarisation at Nb and O, which VASP finds with a GGA's potential in every method. It leaves out the frozen core's polarisation at Sr and Zr. The calculation is scalar-relativistic, with no spin–orbit coupling, and so has no g shift and no orbital term. It has no vibrations either. Nuclear spins, moments and abundances are from EasySpin's table, after Stone (IAEA INDC(NDS)-0658 and 0650).", "lab_check": "For nuclei other than transition-metal guests' own, the method passed its check against 73 measured couplings of 45 centres: HSE06's median error in a coupling's size was 7%, with 65 within 30%. DD-PBE0's was 7%, r²SCAN's 10% and PBEsol's 19%. HSE06's median error in 16 measured quadrupole couplings' sizes was 8%, and 58 of 71 centres had the point group of their source's model. Signs weren't checked, and many of the measured values were read from abstracts or from others' tables. Another 8 measured centres have no finished calculation.", "known_error": "In tests in HSE06 on a few centres, the largest coupling of the atom with the most spin changed by up to 7% in a cell twice as large (5 centres, in SiC, AlN, Si₃N₄ and HfO₂), by up to 3% with a higher cutoff and finer grids (9 centres), and by under 1% when relaxed further (10). In the first two of those tests, weaker couplings changed by up to 11% and 6%. All of those were at the Γ point. For five more centres in smaller cells of InGaZnO₄, In₂O₃ and ZnO, three of them at a mean-value point, the higher cutoff and finer grids changed none by over 4%. In narrower gaps the spin reaches further, and the errors are larger: for Se⁺ in Si, in PBEsol, 512 sites on a mesh changed the nearest Si's coupling by about 20%, and a weaker one by over a factor of two. Each PAW file was tested on a few small radicals or free ions, against all-electron X2C in PySCF in the same functional, with the coupling's operator by our own code. Each isotope below has VASP's error in a for the worst test with s-like spin, and for the worst with pure p or d spin, whose a comes from polarisation alone, where there was such a test. Those errors are percentages of the all-electron HSE06 value, and a positive one lies on the side away from zero. With p or d spin, much of r²SCAN's and PBEsol's difference from HSE06 in a is this error in the core's treatment, so b and the atoms' spins compare the functionals more fairly. The field gradients weren't tested in that way. Quadrupole couplings of B, Zn, Ga, Ge and In may be somewhat off. Searching 61 defects again, with three times the random moves, found a lower state at 7 of their 183 stable charges (4%).", "definitions": "Couplings are for H = S·A·I, with the state's whole spin S, and include the sign of the isotope's magnetic moment. The isotropic part a is the contact term. The axial part b is half of the dipolar principal value of largest size, so an axial tensor has a + 2b along its axis and a − b across it. At g = 2, 28.0 MHz splits a line by 1 mT. Vzz is the electric field gradient's principal value of largest size, and η is |Vxx − Vyy|/|Vzz|. In the methods other than HSE06, b and Vzz are from the principal values whose axes lie nearest to HSE06's. An atom's spin is the net spin, in electrons, of all the space that is nearer to it than to any other atom, so a vacancy's is shared among its neighbours. The parts by angular momentum are those within its PAW sphere, which misses much of a diffuse orbital and can take in some of a neighbour's. Places are in Å from the defect's middle. They and the axes are in the Cartesian frame of the primitive cell below. A small v is a vacancy.", "notes": ["In the search this charge was never the lowest, at any Fermi level in the gap, so it would be seen only out of equilibrium, as after light or irradiation.", "A small a of Zr is rough, and wasn't used in finding the point group. The couplings were calculated with VASP's fine grid doubled. "], "structure_in_HSE06": {"in_words": "One Nb lies on a 7-fold site of Zr, with 7 O at 1.83 to 2.30 Å. One Sr lies on a 7-fold site of Zr, with 7 O at 2.34 to 2.47 Å. Those two atoms are 3.98 Å apart.", "atoms_as_element_x_y_z_spin": ["Nb 1.40 -1.40 -0.20 0.00", "Sr -1.40 1.40 0.20 0.02", "O -0.12 -0.43 -0.51 0.00", "O 0.29 -2.83 0.48 0.00", "O 2.09 0.00 1.15 0.00", "O 2.94 -2.44 -1.13 0.00", "O 0.72 -2.02 -2.10 0.00", "O 2.54 -2.43 1.46 0.00", "O 2.50 0.21 -1.42 0.00", "O -2.30 2.93 -1.33 0.00", "O 0.74 2.37 0.62 0.54", "O -0.67 0.59 2.34 0.00", "O -2.73 2.98 1.51 0.00", "O -2.64 0.15 -1.52 0.00", "O -3.17 0.09 1.32 0.00", "O 2.59 2.76 1.50 0.44"]}, "spin_on_all_atoms_by_element": {"HSE06": {"Nb": 0.0, "O": 1.02, "Sr": 0.02, "Zr": -0.03}, "DD-PBE0": {"Nb": 0.0, "O": 1.01, "Sr": 0.02, "Zr": -0.03}, "r²SCAN": {"Nb": 0.0, "O": 1.01, "Sr": 0.02, "Zr": -0.03}, "PBEsol": {"Nb": 0.0, "O": 1.0, "Sr": 0.02, "Zr": -0.02}}, "isotopes": {"⁸⁷Sr": {"I": "9/2", "γ/2π_MHz/T": -1.851, "Q_barn": 0.305, "natural_abundance_percent": 7.0, "tests_on_radicals": {"with s-like spin": {"all_electron_a_in_HSE06_MHz": -405, "VASP's_error_percent": {"HSE06": -2, "r²SCAN": 24, "PBEsol": -1}}, "VASP's_error_in_b_in_HSE06_percent": 8}}, "⁹³Nb": {"I": "9/2", "γ/2π_MHz/T": 10.452, "Q_barn": -0.32, "natural_abundance_percent": 100.0, "tests_on_radicals": {"with pure d spin": {"all_electron_a_in_HSE06_MHz": -672, "VASP's_error_percent": {"HSE06": -18, "r²SCAN": -32, "PBEsol": -20}}}}, "¹⁷O": {"I": "5/2", "γ/2π_MHz/T": -5.774, "Q_barn": -0.0256, "natural_abundance_percent": 0.038, "tests_on_radicals": {"with s-like spin": {"all_electron_a_in_HSE06_MHz": -275, "VASP's_error_percent": {"HSE06": 3, "r²SCAN": 15, "PBEsol": 6}}, "with pure p spin": {"all_electron_a_in_HSE06_MHz": -58.8, "VASP's_error_percent": {"HSE06": 5, "r²SCAN": 69, "PBEsol": 19}}, "VASP's_error_in_b_in_HSE06_percent": 2}}, "⁹¹Zr": {"I": "5/2", "γ/2π_MHz/T": -3.975, "Q_barn": -0.176, "natural_abundance_percent": 11.22, "tests_on_radicals": {"with pure d spin": {"all_electron_a_in_HSE06_MHz": 241, "VASP's_error_percent": {"HSE06": 16, "r²SCAN": 58}}, "with s-like spin": {"all_electron_a_in_HSE06_MHz": -255, "VASP's_error_percent": {"HSE06": -12, "r²SCAN": -9, "PBEsol": -10}}, "VASP's_error_in_b_in_HSE06_percent": 0}}}, "about_the_shells": "No symmetry was imposed on the runs. The approximate point group has those of the crystal's operations that keep the nearby atoms within 0.07 Å (0.2 Å in a flexible network, if its bonds match), and the main spins and their couplings within 15%, in HSE06 or on a mesh if one was run. Spins and tensors are averaged over it, since the supercell and its k-point often have less symmetry than the defect. Where they split like nuclei by more than that, the group found is too low. A shell is the nuclei of one element that lie about as far from the defect's middle and whose principal values match within about 5% of the largest, by symmetry or by chance. Its values are their mean, and its place, neighbours and axis are those of one of them. Only the defect's own atoms, those with the most spin and the most strongly coupled are given, and none that lies nearly as close to the defect's image in the next cell. The values are for one frozen structure, whose spin can be gathered on fewer atoms than ESR finds. A real centre that hops or tunnels between like distortions shows their average, and one on another of the host's sites may differ.", "approximate_point_group": "C1", "shells": [{"nucleus": "⁸⁷Sr", "count": 1, "role": "the defect's own", "place_Å": "-1.40 1.40 0.20", "from_the_nearest_atom_with_the_most_spin_Å": 2.38, "neighbours": "7 O at 2.34 to 2.47 Å", "spin_on_each_atom": {"HSE06": 0.017, "DD-PBE0": 0.017, "r²SCAN": 0.017, "PBEsol": 0.018}, "spin_in_its_sphere_in_HSE06": {"s": 0.007, "p": 0.009, "d": 0.009, "f": 0.002}, "isotropic_a_MHz": {"HSE06": -16.0, "DD-PBE0": -15.9, "r²SCAN": -21.2, "PBEsol": -13.0}, "axial_b_MHz": {"HSE06": -5.05, "DD-PBE0": -5.08, "r²SCAN": -5.3, "PBEsol": -5.44}, "principal_values_in_HSE06_MHz": [-26.1, -11.0, -11.0], "axis_of_b_in_HSE06": "0.86 0.49 0.13", "quadrupole_coupling_eQVzz/h_MHz": {"HSE06": -64.1, "DD-PBE0": -63.9, "r²SCAN": -65.4, "PBEsol": -61.5}, "η_in_HSE06": 0.94}, {"nucleus": "⁹³Nb", "count": 1, "role": "the defect's own", "place_Å": "1.40 -1.40 -0.20", "from_the_nearest_atom_with_the_most_spin_Å": 3.92, "neighbours": "7 O at 1.83 to 2.30 Å", "spin_on_each_atom": {"HSE06": 0.0, "DD-PBE0": 0.0, "r²SCAN": 0.0, "PBEsol": 0.0}, "isotropic_a_MHz": {"HSE06": -0.25, "DD-PBE0": -0.26, "r²SCAN": -0.37, "PBEsol": -0.59}, "core's_part_of_a_in_HSE06_MHz": 0.02, "axial_b_MHz": {"HSE06": 0.23, "DD-PBE0": 0.23, "r²SCAN": 0.22, "PBEsol": 0.2}, "principal_values_in_HSE06_MHz": [-0.49, -0.46, 0.21], "axis_of_b_in_HSE06": "-0.08 0.96 0.26", "quadrupole_coupling_eQVzz/h_MHz": {"HSE06": 85.1, "DD-PBE0": 85.1, "r²SCAN": 84.5, "PBEsol": 85.6}, "η_in_HSE06": 0.96}, {"nucleus": "¹⁷O", "count": 1, "role": "the one with the most spin in HSE06", "place_Å": "0.74 2.37 0.62", "neighbours": "2 Zr at 2.04 to 2.10 Å, 1 O at 2.09 Å and 1 Sr at 2.38 Å", "spin_on_each_atom": {"HSE06": 0.538, "DD-PBE0": 0.529, "r²SCAN": 0.512, "PBEsol": 0.47}, "spin_in_its_sphere_in_HSE06": {"s": 0.011, "p": 0.463}, "isotropic_a_MHz": {"HSE06": -55.8, "DD-PBE0": -51.6, "r²SCAN": -82.3, "PBEsol": -37.6}, "core's_part_of_a_in_HSE06_MHz": 75.5, "axial_b_MHz": {"HSE06": -87.4, "DD-PBE0": -85.9, "r²SCAN": -83.4, "PBEsol": -73.9}, "principal_values_in_HSE06_MHz": [-231, 32.5, 30.6], "axis_of_b_in_HSE06": "0.91 0.17 0.38", "quadrupole_coupling_eQVzz/h_MHz": {"HSE06": -8.7, "DD-PBE0": -8.5, "r²SCAN": -7.97, "PBEsol": -6.97}, "η_in_HSE06": 0.26}, {"nucleus": "¹⁷O", "count": 1, "place_Å": "2.59 2.76 1.50", "from_the_nearest_atom_with_the_most_spin_Å": 2.09, "neighbours": "1 O at 2.09 Å and 4 Zr at 2.21 to 2.48 Å", "spin_on_each_atom": {"HSE06": 0.436, "DD-PBE0": 0.435, "r²SCAN": 0.428, "PBEsol": 0.41}, "spin_in_its_sphere_in_HSE06": {"s": 0.012, "p": 0.374}, "isotropic_a_MHz": {"HSE06": -78.6, "DD-PBE0": -74.2, "r²SCAN": -97.4, "PBEsol": -57.2}, "core's_part_of_a_in_HSE06_MHz": 61.1, "axial_b_MHz": {"HSE06": -70.9, "DD-PBE0": -70.6, "r²SCAN": -69.5, "PBEsol": -64.2}, "principal_values_in_HSE06_MHz": [-220, -8.23, -7.14], "axis_of_b_in_HSE06": "0.89 0.05 0.46", "quadrupole_coupling_eQVzz/h_MHz": {"HSE06": -6.61, "DD-PBE0": -6.59, "r²SCAN": -6.39, "PBEsol": -5.88}, "η_in_HSE06": 0.03}, {"nucleus": "⁹¹Zr", "count": 1, "place_Å": "0.96 1.68 2.59", "from_the_nearest_atom_with_the_most_spin_Å": 2.1, "neighbours": "7 O at 1.98 to 2.49 Å", "spin_on_each_atom": {"HSE06": -0.015, "DD-PBE0": -0.014, "r²SCAN": -0.013, "PBEsol": -0.01}, "spin_in_its_sphere_in_HSE06": {"s": -0.003, "d": -0.011}, "isotropic_a_MHz": {"HSE06": 15.2, "DD-PBE0": 14.8, "r²SCAN": 12.5, "PBEsol": 10.1}, "axial_b_MHz": {"HSE06": -0.91, "DD-PBE0": -0.93, "r²SCAN": -1.0, "PBEsol": -1.21}, "principal_values_in_HSE06_MHz": [16.8, 15.5, 13.4], "axis_of_b_in_HSE06": "0.59 0.22 0.78", "quadrupole_coupling_eQVzz/h_MHz": {"HSE06": -53.1, "DD-PBE0": -53.0, "r²SCAN": -52.4, "PBEsol": -52.0}, "η_in_HSE06": 0.12}, {"nucleus": "⁹¹Zr", "count": 1, "place_Å": "1.47 4.03 -0.31", "from_the_nearest_atom_with_the_most_spin_Å": 2.04, "neighbours": "7 O at 2.03 to 2.48 Å", "spin_on_each_atom": {"HSE06": -0.018, "DD-PBE0": -0.016, "r²SCAN": -0.016, "PBEsol": -0.012}, "spin_in_its_sphere_in_HSE06": {"s": -0.003, "p": -0.001, "d": -0.013}, "isotropic_a_MHz": {"HSE06": 15.0, "DD-PBE0": 13.7, "r²SCAN": 12.2, "PBEsol": 9.84}, "axial_b_MHz": {"HSE06": 0.79, "DD-PBE0": 0.75, "r²SCAN": 0.7, "PBEsol": 0.58}, "principal_values_in_HSE06_MHz": [16.5, 14.8, 13.5], "axis_of_b_in_HSE06": "0.43 -0.39 0.81", "quadrupole_coupling_eQVzz/h_MHz": {"HSE06": 30.4, "DD-PBE0": 30.4, "r²SCAN": 30.5, "PBEsol": 30.0}, "η_in_HSE06": 0.47}, {"nucleus": "⁹¹Zr", "count": 1, "place_Å": "3.24 4.36 2.88", "from_the_nearest_atom_with_the_most_spin_Å": 3.91, "neighbours": "7 O at 2.04 to 2.32 Å", "spin_on_each_atom": {"HSE06": 0.006, "DD-PBE0": 0.006, "r²SCAN": 0.005, "PBEsol": 0.007}, "spin_in_its_sphere_in_HSE06": {"s": 0.001, "p": 0.002, "d": 0.002}, "isotropic_a_MHz": {"HSE06": -7.24, "DD-PBE0": -7.23, "r²SCAN": -5.72, "PBEsol": -4.3}, "axial_b_MHz": {"HSE06": -3.48, "DD-PBE0": -3.57, "r²SCAN": -3.72, "PBEsol": -4.01}, "principal_values_in_HSE06_MHz": [-14.2, -3.8, -3.72], "axis_of_b_in_HSE06": "0.05 0.71 0.71", "quadrupole_coupling_eQVzz/h_MHz": {"HSE06": 24.4, "DD-PBE0": 24.3, "r²SCAN": 23.8, "PBEsol": 23.7}, "η_in_HSE06": 0.94}, {"nucleus": "⁹¹Zr", "count": 1, "place_Å": "3.62 1.24 0.20", "from_the_nearest_atom_with_the_most_spin_Å": 3.12, "neighbours": "7 O at 2.03 to 2.25 Å", "spin_on_each_atom": {"HSE06": -0.005, "DD-PBE0": -0.004, "r²SCAN": -0.004, "PBEsol": -0.003}, "spin_in_its_sphere_in_HSE06": {"s": -0.001, "d": -0.003}, "isotropic_a_MHz": {"HSE06": 4.32, "DD-PBE0": 4.18, "r²SCAN": 4.41, "PBEsol": 4.47}, "axial_b_MHz": {"HSE06": 0.19, "DD-PBE0": 0.17, "r²SCAN": 0.23, "PBEsol": 0.15}, "principal_values_in_HSE06_MHz": [4.69, 4.15, 4.12], "axis_of_b_in_HSE06": "-0.54 0.67 0.51", "quadrupole_coupling_eQVzz/h_MHz": {"HSE06": -24.4, "DD-PBE0": -24.4, "r²SCAN": -24.2, "PBEsol": -23.8}, "η_in_HSE06": 0.31}], "agreement_between_methods": {"about": "Each is against HSE06. The overlap is 1 − Σ|s − s′|/Σ(|s| + |s′|) over all atoms, and is 1 where their spins are the same. The counts and the mean are over the shells above that have a principal value of 5 MHz or more in HSE06, and the mean is of the changes' sizes, in the principal value whose axis lies nearest to that of HSE06's largest. DD-PBE0 has nearly HSE06's share of exact exchange in this host, so their agreement is little test.", "DD-PBE0": {"overlap_of_the_atoms'_spins": 0.99, "shells_with_the_same_sign_of_a": "6 of 6", "same_strongest_shell": true, "mean_change_in_the_largest_principal_value_percent": 3}, "r²SCAN": {"overlap_of_the_atoms'_spins": 0.97, "shells_with_the_same_sign_of_a": "6 of 6", "same_strongest_shell": true, "mean_change_in_the_largest_principal_value_percent": 13}, "PBEsol": {"overlap_of_the_atoms'_spins": 0.91, "shells_with_the_same_sign_of_a": "6 of 6", "same_strongest_shell": false, "mean_change_in_the_largest_principal_value_percent": 20}}, "host_crystal": {"space_group": "P2_1/c", "primitive_cell_Å": ["5.1534 0.0000 -0.0098", "0.0000 5.2249 0.0000", "-0.8617 0.0000 5.2606"], "supercell_matrix": [[-1, -2, -1], [1, -2, 1], [-2, 1, 1]], "nearest_image_Å": 12.5}, "run_times": ["a rough start in PBEsol or PBEsol+U, an HSE06 relaxation, and the couplings in HSE06 and then in the three other methods, in VASP (144 atoms): 10,698 s on 16 vCPUs (Intel Xeon)."]}